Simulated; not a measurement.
{"formula": "CuInTe2", "space_group": "I-42d", "property": "vacancy", "of": {"defect": "In vacancy", "ends_as": "Cu on In's site, 4.4 Å from a vacancy of Cu", "charge": 0}, "method": {"name": "r²SCAN+rVV10 supercell, relaxed in a fixed cell", "program": "dft", "known_error": "In 25 pure metals the vacancy's energy was 0.3 eV from the measured one on average and up to 1.1 eV off, and five vacancies other than O's in compounds with a gap were 0.2 to 1.1 eV too low; no alloy or metallic compound was checked, and of magnetic compounds only two oxides, whose O vacancies were 0.3 and 0.9 eV too high."}, "notes": ["It is in a supercell of 64 atoms that repeats every 12.4 Å.", "In the compound the chemical potential of In is at most its element's, and wherever it is lower, the vacancy costs less by as much.", "This functional tends to spread holes that may really be localised, with a distortion and a deep level, and no starting structure was made to localise a single one.", "Only the neutral defect was calculated, though in a crystal with a gap a charged one may cost less.", "The values leave out spin–orbit coupling.", "The remaining notes are on the crystal's structure and ground state.", "The ground state's two gaps alone don't show whether spin–orbit coupling has inverted the bands.", "r²SCAN+rVV10 puts Cu's and Ag's filled d levels too high, so such a compound's gap is typically 0.6 to 1.1 eV too narrow, and can close.", "With spin–orbit coupling a gap in r²SCAN+rVV10 is usually too narrow, unless the bands are inverted, so it needn't be nearer the real one than the gap without."], "caution": "Some of these results are doubtful; see the notes after them.", "values": {"formation_energy_with_its_atom_put_in_its_element_eV": 1.37, "the_same_with_no_atom_moved_eV": 2.5, "element_as": "fcc In (space group Fm-3m)", "change_of_net_moment_muB": null}, "structure": {"cell": {"a": 6.197, "c": 12.416}, "sites": [["Cu", "4a", 0, 0, 0], ["In", "4b", 0, 0, 0.5], ["Te", "8d", 0.2157, 0.25, 0.125]], "relaxed_in": "r²SCAN+rVV10", "starting_structure": "a measured one from the Crystallography Open Database"}, "ground_state": {"method": "r²SCAN+rVV10", "program": "dft", "energy_above_hull_meV_per_atom": 0, "magnetic_order": "none"}, "notes_on_the_results": {"notes": ["Relaxing moves the nearest atoms: 4 Te by 0.22 Å inwards. One Cu atom moves into the empty site and leaves its own, so the defect is an antisite, 4.4 Å from a vacancy of Cu. The distances that shorten by 0.4 Å or more, to under 3.6 Å, are 1 Cu–Te from 6.81 to 2.59 Å, 1 Cu–Te from 5.21 to 2.60 Å and 1 Cu–Te from 5.33 to 2.60 Å.", "It has no moment in this cell, where both spins share an odd number of electrons equally, though a lone vacancy would have at least one unpaired. The crystal's gap in r²SCAN+rVV10 is 0.46 eV, and the vacancy leaves 3.0 holes in the valence band or near it. Electrons or holes crowd the band of so small a cell, and an estimate of that, 0.33 eV, has been taken off the energy. Even so, the vacancy's energy can lie 0.5 eV from a lone one's.", "A learned potential (PET-OMat) gave DFT its first guess, and found no other low minimum by pushing the atoms around this vacancy. Two further starting structures for DFT had a new bond between two of the vacancy's anions. Those gave no clearly lower form. The potential also relaxed nearby atoms of other elements into the empty site. Only its lowest result was a further starting structure for DFT, with one Cu moved in from 4.4 Å away. That led to the lowest form. No run began with a new bond between the anions around the site that the Cu left, which might lower the form with the moved Cu. A form with the site still empty could persist behind a barrier, which wasn't calculated. Such a search can miss a still lower form. Also relaxed: the same site from its first guess, 0.50 eV higher (its largest move is Te's 0.29 Å)."]}, "run_times": {"this_property": ["The learned potential PET-OMat, relaxations of a supercell with a vacancy (63 atoms, 1 defect position): 47 s on 16 vCPUs (AMD EPYC).", "r²SCAN+rVV10 relaxation in a fixed cell, 5 runs (9 k-points): from 58 s (63 atoms, 5 steps) to 6.9 min (63 atoms, 4 steps) on 16 vCPUs, summing to 16 min.", "r²SCAN+rVV10 single point, 13 runs (63 atoms): from 39 s (9 k-points) to 11 min (3×3×3 k-mesh) on 16 vCPUs, summing to 41 min.", "r²SCAN+rVV10 single point (8 atoms, 72 k-points): 10 s on 4 vCPUs (AMD EPYC).", "Together these used 15 vCPU-hours.", "Its runs, timed or not, include those on the perfect crystal, but not any shared ones behind its element's energy.", "Besides those, the learned potential PET-OMat, relaxations with an atom of another element moved into the empty site: 5 min on 16 vCPUs (AMD EPYC), for 64 vacancies at once."]}}